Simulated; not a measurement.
{"material": "amorphous Ge₃₀Ga₂₅Sn₂₅W₂₀ oxide", "nominal_atomic_percent": {"Ga": 8.13, "Ge": 9.76, "O": 67.48, "Sn": 8.13, "W": 6.5}, "how_its_cells_were_made": "The learned potential PET-MAD-S 1.6 cooled 6 melts of about 99 atoms (starting temperature 3400 to 3900 K) at 75 to 85 K/ps, with its pressure corrected to DFT's, to 45% of their starting temperature, and then to 300 K in a few ps. VASP, in r²SCAN+rVV10 without spin, then relaxed each glass's atoms and volume at 0 K. Springs kept the hot anions from pairing. So fast a quench leaves more disorder than a real glass has, and the composition may really crystallise or unmix.", "cell": "Number 4 of 6. One cell's values scatter about the glass's.", "atoms_in_the_cell": {"Ga": 8, "Ge": 10, "O": 66, "Sn": 8, "W": 6}, "structure": {"method": "A learned potential's quench, last relaxed in r²SCAN+rVV10 by our DFT code.", "cubic_cell_side_angstrom": 11.37, "positions_angstrom": {"Ga": [[9.07, 1.71, 5.39], [7.49, 3.44, 2.63], [8.39, 7.19, 0.74], [2.02, 9.35, 10.13], [8.2, 3.15, 7.82], [5.4, 2.07, 0.62], [7.51, 4.16, 10.87], [5.1, 10.74, 10.25]], "Ge": [[0.21, 7.41, 0.6], [0.63, 9.64, 7.22], [9.94, 9.75, 1.4], [7.22, 7.31, 5.77], [6.75, 6.27, 2.9], [10.34, 0.58, 8.31], [2.0, 2.68, 0.44], [4.53, 4.64, 1.29], [2.71, 6.9, 2.42], [11.1, 7.13, 8.94]], "O": [[5.8, 3.82, 0.09], [8.41, 4.23, 1.18], [6.09, 7.6, 9.91], [6.38, 7.19, 1.33], [3.66, 1.3, 7.8], [10.45, 3.15, 10.58], [1.08, 4.13, 0.69], [10.94, 2.19, 5.36], [7.89, 6.03, 10.79], [8.32, 0.21, 1.02], [0.54, 7.93, 7.63], [1.46, 1.74, 1.95], [7.54, 4.45, 8.95], [3.7, 3.02, 1.06], [5.93, 10.82, 8.55], [3.86, 9.66, 4.14], [0.06, 9.47, 5.38], [4.34, 5.92, 0.08], [3.46, 0.0, 1.75], [10.17, 7.66, 4.14], [1.24, 10.6, 3.2], [8.9, 8.89, 0.3], [10.9, 5.24, 5.31], [6.15, 7.05, 4.37], [9.39, 7.28, 8.64], [1.77, 9.81, 0.51], [1.08, 10.41, 8.86], [5.16, 1.12, 10.56], [2.21, 2.98, 9.89], [10.53, 5.02, 2.86], [8.81, 3.46, 6.05], [11.13, 8.53, 1.83], [7.9, 8.9, 5.76], [6.51, 6.91, 7.3], [9.93, 0.34, 9.99], [1.92, 7.48, 3.83], [10.1, 2.24, 1.48], [8.63, 6.24, 5.71], [6.43, 10.26, 2.94], [10.27, 6.25, 0.44], [10.1, 3.91, 8.02], [5.31, 9.55, 0.3], [0.44, 1.59, 8.4], [0.36, 8.15, 10.33], [1.05, 3.86, 7.16], [7.92, 4.94, 3.75], [3.95, 8.04, 1.75], [8.59, 0.01, 4.99], [3.37, 10.62, 9.71], [5.62, 0.43, 5.9], [2.22, 9.89, 6.49], [3.42, 8.07, 10.31], [8.37, 2.12, 3.66], [8.04, 2.27, 10.75], [6.42, 1.9, 2.13], [10.41, 10.52, 7.33], [9.2, 10.13, 2.96], [5.91, 4.7, 2.49], [1.72, 0.98, 11.13], [10.91, 11.18, 1.01], [6.5, 2.29, 7.75], [1.72, 6.72, 1.0], [3.46, 5.34, 2.56], [9.03, 1.43, 7.52], [0.5, 5.66, 9.41], [8.44, 6.94, 2.61]], "Sn": [[2.01, 9.32, 4.6], [9.52, 9.55, 4.88], [10.48, 4.24, 0.99], [2.24, 0.86, 9.17], [7.7, 0.33, 3.02], [7.6, 6.5, 8.88], [0.45, 3.7, 9.21], [4.63, 9.88, 2.38]], "W": [[1.59, 11.3, 1.58], [9.56, 6.0, 4.06], [4.89, 7.66, 11.23], [9.4, 1.33, 0.1], [5.43, 0.87, 7.53], [10.87, 3.74, 6.28]]}}, "density": {"method": "The volume that VASP's r²SCAN+rVV10 gave after the learned potential's quench.", "known_error": "It was 4% from the measured density (root mean square) in 45 oxide glasses and dense films.", "g_per_cm3": 4.96}, "thermal_conductivity": {"method": "Calculated by the harmonic theory of Allen and Feldman, in r²SCAN+rVV10 without spin, by our plane-wave PAW DFT code. That relaxed the cell's atoms again at its volume, to 0.003 eV/Å, and found its force constants by perturbation theory, at 500 eV and Γ. They were interpolated to 4×4×4 wavevectors, with the long-ranged forces of the Born charges. A mode's diffusivity sums its couplings to the others by the heat flux, and we gave that sum's delta function a Gaussian's standard deviation of 1.2 meV, which is four spacings of the lower half of the modes. The modes have Bose–Einstein statistics, and the structure is frozen at every temperature. Anharmonicity, the long free paths of sound waves, any electrons' heat and a film's interfaces are left out.", "known_error": "It usually reads low, and it failed its check on films. For about 55 bulk oxide glasses at room temperature, it gave a median 0.8 of the measured value, and 0.65 to 1.1 for eight in ten. About a quarter of those were measured as diffusivities, which we multiplied by our own heat capacities. For 19 oxide and nitride films the median was 0.8 too, but that range was 0.5 to 1.6, and it predicted the changes between one laboratory's films no better than assuming none. In–Zn and In–Ga–Zn oxides read 0.45 to 0.75, and no oxide of Hf or Zr could be checked. Other temperatures are nearly unchecked, and the cold values can be much lower still, as Si₃N₄'s was at 100 K.", "at_300_k_w_per_m_k": 0.512, "along_x_y_and_z_at_300_k_w_per_m_k": [0.492, 0.556, 0.488], "by_temperature_w_per_m_k": {"100 K": 0.289, "150 K": 0.377, "200 K": 0.436, "250 K": 0.48, "300 K": 0.512, "400 K": 0.555, "500 K": 0.58, "600 K": 0.596}}, "dielectric_response": {"method": "Perturbation theory in r²SCAN+rVV10 by our DFT code, on a shifted 2×2×2 mesh, with the ions' part from the harmonic modes at Γ. One soft mode can dominate that part in a cell.", "known_error": "These weren't themselves checked against measurements. In 356 oxide cells both constants were a median 2% above those of a method in VASP, whose static constant erred by about 25% against measured oxides. That one was 1.6 to 1.8 times too high for five of nine films with much La or Zr, and only 0.4 to 0.6 of the four highest measured constants, those of Nb₂O₅, SrTa₂O₆, LaLuO₃ and a bismuth borate.", "electronic_dielectric_constant": 3.25, "static_dielectric_constant": 9.43, "mean_born_charges_e": {"Ga": 2.99, "Ge": 3.48, "O": -1.85, "Sn": 4.08, "W": 5.17}}, "run_times": ["r²SCAN+rVV10 relaxation, perturbation theory with a field and Allen–Feldman sums in our DFT code (98 atoms): 547 s on 16 vCPUs (AMD EPYC)."]}